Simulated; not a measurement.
{"formula": "Sr18Ni13O42", "space_group": "P1", "property": "refractive index and optical absorption", "method": {"name": "r²SCAN+U by independent particles, moved to HSE06's gap, without excitons, local fields, phonons or spin–orbit coupling", "program": "dft", "known_error": "We have no test on magnets, and in our tests on 54 other crystals with direct gaps over 1.2 eV, it missed the refractive index measured below the gap by 3% on average."}, "notes": ["The onsets share the error of HSE06's gap. In our tests on 44 magnetic insulators of 3d metals, HSE06 missed the measured gap, mostly an edge of absorption, by 0.7 eV on average, and was usually too wide.", "The remaining notes are on the crystal's structure and ground state.", "In our tests on oxides, the gap in r²SCAN with a U missed measured ones by 0.5 eV on average, and was about as often too wide as too narrow.", "r²SCAN+U can choose the wrong magnetic order, or give one to a crystal that really has none.", "With a U, an order of the d orbitals can distort a crystal far more than it really does."], "caution": "Some of these results are doubtful; see the notes after them.", "values": {"refractive_index_at_long_wavelengths": 2.27, "electronic_permittivity": 5.14, "refractive_index_at_589_nm": 2.45, "refractive_index_at_589_nm_by_polarisation": {"at 52° from b": 2.36, "at 22° from a": 2.36, "perpendicular to the ab plane": 2.61}, "birefringence_at_long_wavelengths": 0.191, "birefringence_at_589_nm": 0.257, "abbe_number": null, "onset_of_direct_absorption_at_1_per_μm_eV": 2.64, "onset_above_band_gap_eV": 0.36, "onset_of_direct_absorption_at_10_per_μm_eV": 3.07, "direct_absorption_at_589_nm_per_μm": 0, "efficiency_of_an_ideal_solar_cell_0.5_μm_thick_by_direct_absorption_percent": 9.9}, "structure": {"cell": {"a": 9.461, "b": 9.463, "c": 13.138, "alpha": 68.89, "beta": 68.9, "gamma": 60.01}, "sites": [["Sr", "1a", 0, 0, 0], ["Sr", "1a", 0.0065, 0.7408, 0.8348], ["Sr", "1a", 0.0895, 0.1124, 0.6712], ["Sr", "1a", 0.1493, 0.8656, 0.5018], ["Sr", "1a", 0.2355, 0.228, 0.3287], ["Sr", "1a", 0.275, 0.947, 0.1617], ["Sr", "1a", 0.3066, 0.357, 0.0008], ["Sr", "1a", 0.3842, 0.0819, 0.8355], ["Sr", "1a", 0.4349, 0.4469, 0.6728], ["Sr", "1a", 0.5091, 0.1488, 0.5008], ["Sr", "1a", 0.5175, 0.5923, 0.3271], ["Sr", "1a", 0.5893, 0.2813, 0.1624], ["Sr", "1a", 0.643, 0.6634, 0.0009], ["Sr", "1a", 0.7248, 0.3627, 0.836], ["Sr", "1a", 0.7545, 0.7916, 0.6721], ["Sr", "1a", 0.7929, 0.5068, 0.502], ["Sr", "1a", 0.8712, 0.8739, 0.3285], ["Sr", "1a", 0.9236, 0.6343, 0.1603], ["Ni", "1a", 0.0116, 0.3676, 0.9168], ["Ni", "1a", 0.0797, 0.4373, 0.7109], ["Ni", "1a", 0.1576, 0.5117, 0.4932], ["Ni", "1a", 0.2256, 0.5822, 0.2746], ["Ni", "1a", 0.2939, 0.6522, 0.0661], ["Ni", "1a", 0.3715, 0.7282, 0.8386], ["Ni", "1a", 0.4427, 0.7988, 0.6244], ["Ni", "1a", 0.5106, 0.866, 0.4211], ["Ni", "1a", 0.5783, 0.9353, 0.2158], ["Ni", "1a", 0.728, 0.0854, 0.766], ["Ni", "1a", 0.7985, 0.1551, 0.5568], ["Ni", "1a", 0.8715, 0.2334, 0.3391], ["Ni", "1a", 0.942, 0.2998, 0.1226], ["O", "1a", 0.042, 0.5455, 0.3732], ["O", "1a", 0.0426, 0.2982, 0.2186], ["O", "1a", 0.0652, 0.2401, 0.8177], ["O", "1a", 0.0852, 0.632, 0.6166], ["O", "1a", 0.1116, 0.7683, 0.171], ["O", "1a", 0.1405, 0.1933, 0.0159], ["O", "1a", 0.1582, 0.6909, 0.9763], ["O", "1a", 0.1848, 0.4215, 0.818], ["O", "1a", 0.19, 0.7053, 0.3723], ["O", "1a", 0.2556, 0.4701, 0.1709], ["O", "1a", 0.2572, 0.7692, 0.7156], ["O", "1a", 0.2723, 0.3328, 0.614], ["O", "1a", 0.3299, 0.9924, 0.5186], ["O", "1a", 0.3334, 0.8381, 0.9751], ["O", "1a", 0.3512, 0.396, 0.3699], ["O", "1a", 0.3808, 0.9089, 0.3268], ["O", "1a", 0.41, 0.6148, 0.1703], ["O", "1a", 0.4129, 0.9235, 0.7152], ["O", "1a", 0.4386, 0.1289, 0.1409], ["O", "1a", 0.4678, 0.6851, 0.5188], ["O", "1a", 0.4802, 0.517, 0.9758], ["O", "1a", 0.5356, 0.2335, 0.8456], ["O", "1a", 0.5531, 0.0472, 0.3267], ["O", "1a", 0.5668, 0.6134, 0.7157], ["O", "1a", 0.599, 0.7968, 0.1401], ["O", "1a", 0.6126, 0.1229, 0.6583], ["O", "1a", 0.6369, 0.8237, 0.5185], ["O", "1a", 0.6751, 0.3395, 0.4583], ["O", "1a", 0.692, 0.7367, 0.3265], ["O", "1a", 0.693, 0.8927, 0.8452], ["O", "1a", 0.746, 0.4012, 0.2162], ["O", "1a", 0.7647, 0.2716, 0.6588], ["O", "1a", 0.7716, 0.9567, 0.1401], ["O", "1a", 0.8356, 0.031, 0.4593], ["O", "1a", 0.8374, 0.3139, 0.0156], ["O", "1a", 0.8766, 0.05, 0.8451], ["O", "1a", 0.8836, 0.5407, 0.8181], ["O", "1a", 0.9134, 0.9705, 0.6588], ["O", "1a", 0.9397, 0.1061, 0.2193], ["O", "1a", 0.9577, 0.4969, 0.0157], ["O", "1a", 0.9758, 0.4449, 0.6148], ["O", "1a", 0.9852, 0.1902, 0.4615]], "relaxed_in": "r²SCAN+U (U = 2.4 eV on Ni)", "starting_structure": "a calculated one from the Materials Project"}, "ground_state": {"method": "r²SCAN+U", "program": "dft", "energy_above_hull_meV_per_atom": 22, "magnetic_order": "ferrimagnetic", "kind_of_order_is_decided_in_this_method": false}, "notes_on_the_results": {"notes": ["Every transition is moved up by 1.25 eV, which makes the least direct gap 2.30 eV, as in HSE06. The band gap in HSE06 is 2.27 eV, and without a phonon or the flip of a spin nothing is absorbed between the two.", "The transition across r²SCAN+U's least direct gap, at Γ, is forbidden or nearly so: its Kane energy 2|p|²/m is under 0.01 eV. The first transition at that point whose mean Kane energy is 1 eV or more lies 1.54 eV higher.", "Direct absorption that is under 1 per μm, but can still matter in a thick piece, begins at the least direct gap of 2.30 eV.", "Some polarisation reaches 1 per μm at 2.43 eV, and at 2.82 eV all of them do, a spread of 0.40 eV. The first polarisation lies at 21° from c and the last at 12° from b, 84° apart. In between, the strongest absorption falls back to 0.20 per μm, at 2.55 eV.", "Up to 9 eV, the mean ε₂, smoothed by 0.1 eV, has peaks of 7.5 at 4.3 eV, 6.7 at 6.0 eV and 2.1 at 7.5 eV.", "The mean index rises by 0.1853 from 656 to 486 nm, for an Abbe number of 7.8, which doesn't count, since the crystal absorbs at or near those wavelengths.", "Sunlight (AM1.5G) offers 9.4 mA/cm² above the band gap of 2.27 eV, of which a film 500 nm thick on a mirror, with no reflection at its front, absorbs 5.5. With only the radiative loss of a perfect absorber with that gap, a film's efficiency would be 9.9%. That is as uncertain as the absorption near the edge.", "The shift exceeds the gap that it corrects, so the strength of the absorption near the edge is uncertain. Where that absorption is strong, the index is uncertain too, even at long wavelengths. In a magnet one shift for all transitions is crude, and those within an ion's own shell, which colour many such crystals, are missing.", "The remaining notes are on the crystal's structure and ground state.", "The crystal's relaxation began in space group R3 with 73 atoms in the primitive cell, and didn't keep that symmetry.", "Started from a learned potential's guess instead, DFT relaxes the crystal into another form, with space group R3 and 12.75 Å³ per atom, which is 3 meV per atom lower.", "The magnetic order is undecided, since the lowest states are too close to rank with confidence."]}, "run_times": {"this_property": ["HSE06 single point with band energies (73 atoms, 4 k-points, bands at 6 k-points, spin-polarised): 4.5 min on 32 vCPUs (AMD EPYC).", "r²SCAN+U single point with independent-particle optics (73 atoms, 60 k-points, 30-point k-mesh for the optics, 694 bands, k·p interpolation between the k-points, spin-polarised): 17 min on 16 vCPUs (AMD EPYC).", "r²SCAN+U single point with independent-particle optics (73 atoms, 60 k-points, 1 k-point for the optics, 246 empty bands, spin-polarised): 28 min on 32 vCPUs (AMD EPYC).", "Together these used 22 vCPU-hours."]}}